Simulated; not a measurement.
{"formula": "SrY2F8", "space_group": "C2", "property": "spin–orbit splittings at the band edges", "method": {"name": "r²SCAN with spin–orbit coupling", "program": "dft", "known_error": "In our tests on 11 semiconductors with no atom heavier than tellurium, r²SCAN's split-off energies were typically 5% under the measured ones (in Carrier and Wei, arXiv:cond-mat/0403409), while its gaps are usually too narrow, and its spin splittings have had only one test against measurement (Sakano et al., arXiv:1205.3005)."}, "notes": ["The bands, and so the gap, were made self-consistent with spin–orbit coupling, with no atom moved.", "The remaining notes are on the crystal's structure and ground state.", "The gap of a halide in r²SCAN is typically 25 to 35% too narrow, by our tests."], "caution": "The crystal's structure or ground state is in some doubt; see the notes after the results.", "values": {"r²SCAN_gap_without_the_coupling_eV": 7.48, "r²SCAN_gap_with_the_coupling_eV": 7.48, "valence_top_at": "Γ", "conduction_bottom_at": "Γ", "valence_spin_splitting_meV": 1, "valence_spin_splitting_coefficient_α_eV_Å": "under 0.05", "conduction_spin_splitting_meV": 0, "conduction_spin_splitting_coefficient_α_eV_Å": "under 0.05"}, "structure": {"cell": {"a": 13.109, "b": 4.208, "c": 5.584, "beta": 112.61}, "sites": [["Sr", "2a", 0, 0, 0], ["Y", "4c", 0.1596, 0.5064, 0.6699], ["F", "4c", 0.0129, 0.4846, 0.2731], ["F", "4c", 0.0982, 0.9902, 0.6778], ["F", "4c", 0.1889, 0.8231, 0.3579], ["F", "4c", 0.1965, 0.3167, 0.0711]], "relaxed_in": "r²SCAN", "starting_structure": "a calculated one from the Alexandria database"}, "ground_state": {"method": "r²SCAN", "program": "dft", "energy_above_hull_meV_per_atom": 61, "magnetic_order": "none"}, "notes_on_the_results": {"notes": ["Without the coupling, neither edge is a threefold level that lies clear of the other bands, so no split-off energy is given.", "Spins at the valence edge: the band's two branches lie within 1 meV of each other. Near Γ they have no splitting that is linear in k, or one with a coefficient under 0.05 eV Å. The fit gives about 0.012, which is too small to be resolved here.", "Spins at the conduction edge: the band's two branches lie within 1 meV of each other. Near Γ they have no splitting that is linear in k, or one with a coefficient under 0.05 eV Å. The fit gives about 0.014, which is too small to be resolved here.", "The remaining notes are on the crystal's structure and ground state.", "Another structure of this formula, one built by analogy with a form of BaY₂F₈, in space group C2/m, lies 38 meV per atom below the crystal."]}, "run_times": {"this_property": ["r²SCAN+SOC single point with band energies (11 atoms, 64 k-points, with a search for the band edges over many further k-points): 25 s on 16 vCPUs (Intel Xeon)."]}}